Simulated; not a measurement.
{"formula": "C19H20O", "space_group": "Cmc2_1", "property": "orbital make-up of the electronic states", "method": {"name": "r²SCAN+rVV10, with Löwdin's projections of the states", "program": "our DFT code", "known_error": "In our tests on 61 crystals, our DFT code and VASP agreed within 0.05 eV on a centre and 1 point on a share nine times in ten, but another choice of orbitals often changes a share by 10 to 60% of itself, and typically moves a centre by 0.1 eV, or by 0.3 for an early metal's d and 0.7 for a metal's p."}, "notes": ["Our DFT code projects the states on free atoms' orbitals, made orthogonal by Löwdin's method, and our own script averages over energy, so counts and shares are approximate.", "A shell's centre is the mean energy of the middle 80% of its filled states, over all its element's atoms, and its marks are the means around their 10% and 90% points. Its count includes its share of the bonds, so a formally empty shell has one too.", "What a shell has below the lowest energy that is counted, as in the 2s bands of N, O and F, is left out, so its count can be short.", "Energies are from the valence-band top, and states are counted down to −12 eV. A shell may have gaps between its marks, so its centre is a mean and needn't be a level. Weight in a distant band can pull a mark far out, and the centre too.", "The shares of the highest filled and the lowest empty state are means over any states that are degenerate with them. Those within 0.3 eV can differ, since a flatter band nearby can outweigh that state.", "The rest of the states lies in shells that aren't named, such as most elements' outer s, or in no orbital, as between the atoms.", "The remaining notes are on the crystal's structure and ground state.", "In a crystal of molecules, the gap in r²SCAN+rVV10 was typically 35 to 45% narrower than by G₀W₀ in our tests."], "structure": {"cell": {"a": 13.526, "b": 14.812, "c": 7.113}, "sites": [["C", "4a", 0, 0.1376, 0], ["C", "4a", 0, 0.1933, 0.1802], ["C", "4a", 0, 0.1878, 0.8101], ["C", "4a", 0, 0.2919, 0.7933], ["C", "4a", 0, 0.3194, 0.5855], ["C", "8b", 0.0538, 0.394, 0.0352], ["C", "8b", 0.087, 0.3336, 0.8963], ["C", "8b", 0.092, 0.0769, 1.0014], ["C", "8b", 0.1211, 0.4402, 0.1473], ["C", "8b", 0.1871, 0.3198, 0.8663], ["C", "8b", 0.2215, 0.4259, 0.1174], ["C", "8b", 0.2546, 0.3668, 0.9782], ["H", "4a", 0, 0.147, 0.2999], ["H", "4a", 0, 0.3929, 0.5741], ["H", "8b", 0.0654, 0.2358, 0.1929], ["H", "8b", 0.0653, 0.2931, 0.5145], ["H", "8b", 0.0926, 0.0324, 0.8796], ["H", "8b", 0.0897, 0.0349, 0.127], ["H", "8b", 0.0968, 0.4861, 0.2567], ["H", "8b", 0.1603, 0.1164, 1.0032], ["H", "8b", 0.1666, 0.1427, 0.4582], ["H", "8b", 0.2129, 0.2733, 0.7588], ["H", "8b", 0.2255, 0.0387, 0.704], ["O", "4a", 0, 0.1428, 0.6672]], "relaxed_in": "r²SCAN+rVV10", "starting_structure": "a measured one from the Crystallography Open Database"}, "values": {"filled_shells": {"C 2p": {"electrons_per_atom": 2.9, "centre_eV": -4.4, "lower_mark_eV": -8.7, "upper_mark_eV": -1.1}, "H 1s": {"electrons_per_atom": 0.7, "centre_eV": -4.83, "lower_mark_eV": -9.1, "upper_mark_eV": -2.6}, "O 2p": {"electrons_per_atom": 4.6, "centre_eV": -3.48, "lower_mark_eV": -6.5, "upper_mark_eV": -0.1}}, "shares_within_0.3_eV_of_the_valence_band_top_percent": {"C 2p": 74, "O 2p": 22, "H 1s": 2, "the rest": 2}, "shares_within_0.3_eV_of_the_conduction_band_bottom_percent": {"C 2p": 83, "O 2p": 10, "H 1s": 1, "the rest": 6}, "shares_of_the_highest_filled_state_percent": {"C 2p": 79, "O 2p": 18, "H 1s": 2, "the rest": 1}, "shares_of_the_lowest_empty_state_percent": {"C 2p": 93, "H 1s": 1, "the rest": 6}}, "ground_state": {"method": "r²SCAN+rVV10", "program": "our DFT code", "energy_above_hull_meV_per_atom": 128, "magnetic_order": "none"}, "notes_on_the_results": {"notes": ["The remaining notes are on the crystal's structure and ground state.", "Its volume ends 7% smaller than in the measured structure from which it began. The calculation leaves out thermal and zero-point expansion."]}, "run_times": {"this_property": ["Our DFT code, r²SCAN+rVV10 single point with density of states (80 atoms, 36 k-points, 288-point k-mesh for the density of states): 4.7 min on 16 vCPUs (Intel Xeon)."]}}